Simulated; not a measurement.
{"formula": "RbSbSiS4", "space_group": "P2_1/m", "property": "spin–orbit splittings at the band edges", "method": {"name": "r²SCAN with spin–orbit coupling", "program": "dft", "known_error": "In our tests on 11 semiconductors with no atom heavier than tellurium, r²SCAN's split-off energies were typically 5% under the measured ones (in Carrier and Wei, arXiv:cond-mat/0403409), while its gaps are usually too narrow, and its spin splittings have had only one test against measurement (Sakano et al., arXiv:1205.3005)."}, "notes": ["The bands, and so the gap, were made self-consistent with spin–orbit coupling, with no atom moved.", "The crystal has an inversion, which with time reversal keeps every level twofold, so no band's spins are split.", "Coordinates of k are in the reciprocal axes of the conventional cell.", "The remaining notes are on the crystal's structure and ground state.", "The gap in r²SCAN+rVV10 is typically 20 to 30% too narrow, by our tests."], "values": {"r²SCAN_gap_without_the_coupling_eV": 2.09, "r²SCAN_gap_with_the_coupling_eV": 2.06, "valence_top_at": "near k = (0.48, 0.23, 0.04)", "conduction_bottom_at": "zone-boundary point k = (0.5, 0, −0.5)", "valence_spin_splitting_meV": 0, "valence_spin_splitting_coefficient_α_eV_Å": 0, "conduction_spin_splitting_meV": 0, "conduction_spin_splitting_coefficient_α_eV_Å": 0}, "structure": {"cell": {"a": 6.573, "b": 6.653, "c": 9.007, "beta": 109.5}, "sites": [["Rb", "2e", 0.2196, 0.25, 0.4448], ["Sb", "2e", 0.2715, 0.25, 1.0017], ["Si", "2e", 0.7325, 0.25, 0.8218], ["S", "2e", 0.9112, 0.25, 0.6727], ["S", "2e", 0.9279, 0.25, 0.0676], ["S", "4f", 0.4816, 0.4975, 0.216]], "relaxed_in": "r²SCAN+rVV10", "starting_structure": "a calculated one from the Alexandria database"}, "ground_state": {"method": "r²SCAN+rVV10", "program": "dft", "energy_above_hull_meV_per_atom": 23, "magnetic_order": "none"}, "notes_on_the_results": {"notes": ["Without the coupling, neither edge is a threefold level that lies clear of the other bands, so no split-off energy is given.", "The remaining notes are on the crystal's structure and ground state.", "The crystal lies 23 meV per atom above another structure of this formula, one from our own calculations in space group P2_1."]}, "run_times": {"this_property": ["r²SCAN single point, 2 runs (14 atoms): 6 s (24 k-points) and 27 s (96 k-points) on 4 vCPUs.", "r²SCAN single point with band energies (14 atoms, 24 k-points, bands at 76 k-points): 7 s on 16 vCPUs (Intel Xeon).", "r²SCAN single point with band energies (14 atoms, 24 k-points, bands at 29 k-points): 16 s on 4 vCPUs (Intel Xeon).", "r²SCAN+SOC single point with band energies (14 atoms, 24 k-points, with a search for the band edges over many further k-points): 22 s on 16 vCPUs (Intel Xeon).", "Together these used 11 vCPU-minutes."]}}